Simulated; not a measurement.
{"formula": "Ca2PtAu", "space_group": "P2_1/m", "property": "plasma frequency and Fermi velocity", "method": {"name": "r²SCAN", "program": "The DFT code and BoltzTraP2 26.3.1", "known_error": "In our tests on 28 metals, its plasma frequencies missed the measured ones by 13% in the median and were mostly too high, most of all in the magnets Fe and FeSn, at 1.7 and 2.6 times the measured."}, "notes": ["BoltzTraP2 interpolated the bands from 6076 irreducible k-points. The sums over the Fermi surface are at 300 K, without spin–orbit coupling. The plasma frequency is Drude's, unscreened. All electrons are taken to have one mean free path λ, which isn't calculated. Correlations that make electrons heavier are left out."], "values": {"plasma_frequency_eV": 4.31, "rms_fermi_velocity_1e5_m_per_s": 6.96, "resistivity_times_mean_free_path_1e-16_ohm_m2": 19.6, "lowest_plasma_frequency_eV": 3.42, "highest_plasma_frequency_eV": 5.02, "resistivity_times_mean_free_path_along_best_axis_1e-16_ohm_m2": 14.8, "resistivity_times_mean_free_path_along_worst_axis_1e-16_ohm_m2": 31.4}, "structure": {"cell": {"a": 5.788, "b": 4.438, "c": 7.935, "beta": 110.36}, "sites": [["Ca", "2e", 0.2113, 0.25, 0.4343], ["Ca", "2e", 0.2269, 0.25, 0.9245], ["Pt", "2e", 0.6529, 0.25, 0.2898], ["Au", "2e", 0.666, 0.25, 0.7891]], "relaxed_in": "r²SCAN", "starting_structure": "a calculated one from the Alexandria database"}, "ground_state": {"method": "r²SCAN", "program": "dft", "energy_above_hull_meV_per_atom": 0, "magnetic_order": "none"}, "notes_on_the_results": {"notes": ["The plasma frequency is 5.02 eV along b, 4.33 at 6° from c and 3.42 at 6° from the normal to the bc plane, with a root mean square of 4.31. On their own k-mesh, these sums have 0.35 states per eV and atom at the Fermi level.", "The resistivity times λ is 14.8 × 10⁻¹⁶ Ω m² along b, 18.6 at 6° from c and 31.4 at 6° from the normal to the bc plane, with a harmonic mean of 19.6."]}, "run_times": {"this_property": ["r²SCAN single point with band energies, 14 runs (8 atoms, 240 k-points): from 11 s (bands at 118 k-points) to 26 s (bands at 1,215 k-points) on 16 vCPUs (AMD EPYC), summing to 4.6 min.", "BoltzTraP2, band interpolation and Boltzmann transport, 4 runs (8 atoms, 4 bands): from 9 s (118 irreducible k-points) to 28 s (2,153 irreducible k-points) on 4 vCPUs (AMD EPYC), summing to 57 s.", "BoltzTraP2, band interpolation and Boltzmann transport (8 atoms, 4 bands, 6,076 irreducible k-points): 91 s on 32 vCPUs (AMD EPYC).", "Together these used 2.1 vCPU-hours."]}}